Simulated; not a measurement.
{"formula": "BaAlSi", "space_group": "Pnma", "property": "optical response and colour of a metal", "method": {"name": "r²SCAN", "program": "dft", "known_error": "In our tests on 21 metals, its reflectance near 633 nm missed the measured one by 4 percentage points in the median, but by 19 to 28 in copper, TiN and AuAl₂, and in an earlier test by 38 in VN."}, "notes": ["The spectrum is that of independent particles, without local fields or spin–orbit coupling. The free electrons' damping isn't calculated, but taken as 0.1 eV. The transitions between bands are smeared by 0.1 eV, and their lifetimes, which would smooth peaks and dips, are left out.", "A reflectance is a flat surface's at normal incidence, and the colour is that of its mirror reflection in daylight. They and ε are means over polarisations. The film is free-standing and has that mean ε, and the sunlight is AM1.5G. The sphere is far smaller than the wavelength, and a value for a range is a mean over photon energy. The dip is the lowest clear local minimum from 390 to 750 nm, and its place is only rough.", "The lowest plasmon is taken as the first energy at which ε₁ rises through zero with an ε₂ under 2, or under 5 if that zero is sharp. The strongest peak of energy loss can lie far higher. Over 8 eV ε₁ often grazes zero, so the plasmon can be many eV wide, and another zero could have counted. Its energy hasn't been tested against measurement."], "values": {"unscreened_plasma_energy_of_free_electrons_eV": 2.45, "least_unscreened_plasma_energy_over_polarisations_eV": 1.7, "polarisation_of_plasmon_and_onset": "along b", "lowest_plasmon_eV": 11.22, "interband_onset_eV": null, "reflectance_percent": {"450 nm": 42, "550 nm": 38, "633 nm": 38, "650 nm": 39}, "permittivity_at_633_nm": {"ε1": 4.3, "ε2": 10}, "dip_in_reflectance": {"wavelength_nm": 560, "reflectance_percent": 38}, "interband_ε2": {"0.5 eV": 34, "0.75 eV": 20, "1 eV": 19, "1.25 eV": 18, "1.5 eV": 13, "2 eV": 9.9, "3 eV": 12, "5 eV": 6.9}, "colour_CIELAB": {"L*": 68, "a*": 1, "b*": -3, "C*": 4}, "sunlight_absorbed_by_an_opaque_piece_percent": 55, "daylight_through_a_10_nm_film_percent": 38, "width_of_hyperbolic_range_eV": 0.0, "absorption_of_a_small_sphere_in_water_um2_per_um3": {"400 to 700 nm": 14, "700 to 1350 nm": 7.4}, "mean_interband_ε2_from_800_to_2500_nm": 20}, "structure": {"cell": {"a": 7.643, "b": 4.242, "c": 10.236}, "sites": [["Ba", "4c", 0.0112, 0.25, 0.1932], ["Al", "4c", 0.122, 0.25, 0.545], ["Si", "4c", 0.2914, 0.25, 0.9311]], "relaxed_in": "r²SCAN", "starting_structure": "a calculated one from the Alexandria database"}, "ground_state": {"method": "r²SCAN", "program": "dft", "energy_above_hull_meV_per_atom": 33, "magnetic_order": "none"}, "notes_on_the_results": {"notes": ["The free electrons' plasma energy is 2.45 eV (1.7 along a, 3.2 along b and 2.3 along c). The plasmon is given for light polarised along b, where the crystal conducts best. That polarisation's ε₁ first rises through zero at 1.02 eV, but with an ε₂ of 15 that is too damped to count as a plasmon. The lowest zero that is sharp, or has little loss, is the plasmon at 11.22 eV.", "Up to 8 eV, the mean ε₂ of the transitions between bands has a local peak of 15 at 3.5 eV. For light polarised along b, the ε₂ of the transitions between bands is already over 1 at 0.3 eV, the lowest energy that is looked at, so no onset is given. A clear window, in which it stays under 1 just above the plasmon, is looked for only where the plasmon lies under 5 eV.", "At 633 nm, by axis, ε is 6.9 + 9.0i along a, 6.5 + 8.9i along b and −0.51 + 13i along c. Depending on the polarisation, it reflects 34% along a, 34% along b and 47% along c, a contrast of 13 points.", "The absorption of a small sphere of it in water has no strong, clear peak between 0.5 and 5 eV, but rises to 71 μm² per μm³ by 5 eV. The sphere's plasmon needs ε₁ near −3.5 and a small ε₂.", "From 0.3 eV, the lowest energy that is looked at, to 1.01 eV, ε₁ is negative for one polarisation and positive for another, and that is the widest of several such stretches. But to count as hyperbolic it has to be larger in size than ε₂ in both, and no such range is 0.05 eV wide. Within that stretch it comes nearest at 0.79 eV, where ε is 9.1 + 16i along a, −10 + 18i along b and 8.9 + 26i along c.", "The remaining notes are on the crystal's structure and ground state.", "The crystal lies 33 meV per atom above another structure of this formula, one built by analogy with a form of CaAlSi, in space group P-6m2."]}, "run_times": {"this_property": ["r²SCAN single point with independent-particle optics (12 atoms, 168 k-points, 84-point k-mesh for the optics, 146 bands, k·p interpolation between the k-points): 2.0 min on 4 vCPUs (Intel Xeon)."]}}